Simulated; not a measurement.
{"formula": "CuZn2TeO6", "space_group": "P2_1/c", "property": "dielectric response", "method": {"name": "r²SCAN finite displacements for the vibrations and the Born charges, by forces and Berry phases, and HSE06 perturbation theory for the electronic permittivity, at 0 K, in its magnetic order and averaged over that order's domains", "program": "dft", "known_error": "In our tests of this method on magnetic insulators in which HSE06 gave a value, most of them with a U, the electronic permittivity was typically 5% from the measured one (12 crystals, whose mean errors reached 10%), and the static one typically 7% (15, many measured at room temperature, whose mean errors reached 21%)."}, "notes": ["The indices and the reflectance, at normal incidence, hold well below the gap and above the vibrations, and the polarisability is by Clausius and Mossotti's relation. A single permittivity is a mean over directions, and the single index and the reflectance follow from the mean electronic permittivity. The principal indices are listed lowest first, and the birefringence is their spread.", "Tensors have x along a and y in the plane of a and b, and a Born tensor is that of the atom at its site's listed position, with a row for each direction of the field. An element's sites are numbered in the structure's order.", "The listed frequencies are harmonic, at Γ and transverse, with each degenerate set given once. Stability away from Γ wasn't calculated.", "The values leave out spin–orbit coupling.", "The remaining notes are on the crystal's structure and ground state.", "r²SCAN can choose the wrong magnetic order, or give one to a crystal that really has none."], "caution": "Some of these results are doubtful; see the notes after them.", "structure": {"cell": {"a": 4.964, "b": 5.069, "c": 9.835, "beta": 120.05}, "sites": [["Cu", "2a", 0, 0, 0], ["Zn", "4e", 0.252, 0.0357, 0.7349], ["Te", "2d", 0.5, 0, 0.5], ["O", "4e", 0.1561, 0.1138, 0.3031], ["O", "4e", 0.2362, 0.6925, 0.0542], ["O", "4e", 0.4185, 0.2059, 0.1053]], "relaxed_in": "r²SCAN", "starting_structure": "a calculated one from the Alexandria database"}, "values": {"static_permittivity": 15.0, "electronic_permittivity": 4.18, "ionic_permittivity": 10.8, "refractive_index": 2.04, "principal_refractive_indices": [1.983, 2.068, 2.081], "birefringence": 0.098, "reflectance_below_the_gap": 0.118, "electronic_polarisability_Å3_per_formula_unit": 13.2, "static_permittivity_tensor": [[13.5, 0, 0.7], [0, 12.7, 0], [0.7, 0, 18.8]], "electronic_permittivity_tensor": [[4.3, 0, 0.11], [0, 4.28, 0], [0.11, 0, 3.97]], "born_charges_e": [{"site": "Cu", "mean": 2.07, "tensor": [[2.26, -0.15, 0.6], [0.16, 2.4, 0.11], [0.38, 0.11, 1.54]]}, {"site": "Zn", "mean": 2.4, "tensor": [[2.33, -0.05, 0.01], [-0.17, 2.41, 0.03], [0.02, 0.19, 2.47]]}, {"site": "Te", "mean": 5.32, "tensor": [[5.74, -0.65, -0.77], [0.32, 5.4, -0.03], [0.03, -0.07, 4.82]]}, {"site": "O1", "mean": -2.06, "tensor": [[-2.03, -0.02, -0.26], [-0.22, -1.89, 0.28], [-0.32, 0.37, -2.25]]}, {"site": "O2", "mean": -1.98, "tensor": [[-2.2, 0.51, 0.17], [0.73, -2.13, -0.05], [0.07, 0.11, -1.6]]}, {"site": "O3", "mean": -2.06, "tensor": [[-2.09, -0.41, 0.17], [-0.38, -2.29, 0.4], [0.03, 0.33, -1.79]]}], "infrared_active_frequencies_cm-1": [78, 94, 119, 131, 141, 142, 150, 164, 169, 175, 184, 213, 218, 275, 285, 298, 310, 319, 326, 331, 345, 429, 445, 467, 470, 527, 531, 594, 610, 634, 671, 756, 757], "permittivity_that_each_adds": [1.6, 0.24, 0.11, 0.26, 0.19, 0.09, 0.31, 2.01, 0.06, 0.02, 0.27, 0.59, 1.32, 0.04, 0.05, 0.16, 0.33, 0.62, 0.0, 0.01, 0.12, 0.25, 0.52, 0.44, 0.42, 0.02, 0.12, 0.12, 0.21, 0.14, 0.0, 0.08, 0.1], "other_optical_frequencies_cm-1": [94, 131, 139, 152, 174, 202, 215, 216, 254, 281, 300, 307, 432, 435, 470, 472, 479, 543, 590, 602, 631, 651, 753, 756], "highest_polar_longitudinal_frequency_cm-1": 802}, "ground_state": {"method": "r²SCAN", "program": "dft", "energy_above_hull_meV_per_atom": 33, "magnetic_order": "antiferromagnetic"}, "notes_on_the_results": {"notes": ["Those differ slightly, which adds to the error of any difference between the runs, and can by itself fail a check.", "Perturbation theory here doesn't take r²SCAN with spin, so the electronic permittivity is HSE06's, on the same structure. The field's k-mesh was a little too coarse. So HSE06's response is corrected by half of the change that PBEsol+U shows from that mesh to a converged one, since HSE06's electronic permittivity changed by about that share in our tests. Uncorrected, the mean electronic permittivity is 4.13.", "Of the 10.8 that the ions add to the mean permittivity, 2.01 comes from the vibration at 164 cm⁻¹ (kinetic energy 48% Zn, 28% O and 14% Te), 1.60 from that at 78 cm⁻¹ (42% Te, 34% O and 18% Cu) and 1.32 from that at 218 cm⁻¹ (32% Zn, 31% Cu and 31% O). The polar vibrations' mean frequency, weighted by what each adds and taken over inverse squares, is 149 cm⁻¹.", "The lowest optical vibration's kinetic energy is 42% Te, 34% O and 18% Cu, and the highest one's 92% O.", "The structure's symmetry forbids piezoelectricity.", "For comparison, the crystal was relaxed again and calculated wholly in PBEsol, with a U of 7 eV on Cu. Its volume there is 0.1% smaller. Its gap on the k-mesh is then 1.45 eV. That gives a mean electronic permittivity of 5.42 and a static one of 18.0, with the lowest vibration at 71 cm⁻¹. That relaxation, and any run in PBEsol with phonons or Berry phases, count in this record's times, but not in its values.", "The remaining notes are on the crystal's structure and ground state.", "Without a U, the gap in r²SCAN of a compound with moments on an open d shell can be several times too narrow."]}, "run_times": {"this_property": ["r²SCAN finite-difference Γ-point phonons with their ground state (40 atoms, 32 k-points, spin-polarised): 35 min on 16 vCPUs (Intel Xeon).", "r²SCAN single point with Berry-phase polarisation, 61 runs (40 atoms, 72 k-points, spin-polarised): 37 s to 2.6 min each on 16 vCPUs (Intel Xeon), summing to 96 min.", "HSE06 single point (40 atoms, 12 k-points, spin-polarised): 1.8 min on 16 vCPUs (Intel Xeon).", "HSE06 DFPT permittivity and Born charges with their ground state (40 atoms, 12 k-points, spin-polarised): 67 min on 32 vCPUs (Intel Xeon).", "PBEsol+U single point, 2 runs (40 atoms, 24 k-points, spin-polarised): 50 to 52 s each on 4 vCPUs (Intel Xeon).", "PBEsol+U single point, 2 runs (40 atoms, 96 k-points, spin-polarised): 32 to 70 s each on 16 vCPUs (Intel Xeon).", "PBEsol+U search for the lowest filling of the orbitals (40 atoms, 6 k-points, spin-polarised, light settings): 56 s on 4 vCPUs (Intel Xeon).", "PBEsol+U single point with band energies, 4 runs (40 atoms, 96 k-points, spin-polarised): from 80 s (bands at 16 k-points) to 2.4 min (bands at 68 k-points) on 16 vCPUs (Intel Xeon), summing to 6.5 min.", "PBEsol+U DFPT permittivity and Born charges with their ground state (40 atoms, 12 k-points, spin-polarised): 11 min on 16 vCPUs (Intel Xeon).", "PBEsol+U DFPT permittivity and Born charges with their ground state (40 atoms, 32 k-points, further k-points of its own for the field's response, spin-polarised): 8.5 min on 16 vCPUs (Intel Xeon).", "PBEsol+U relaxation (40 atoms, 24 k-points, spin-polarised, 6 steps): 48 s on 16 vCPUs (Intel Xeon).", "PBEsol+U DFPT Γ-point phonons, permittivity and Born charges with their ground state (40 atoms, 32 k-points, further k-points of its own for the field's response, spin-polarised): 13 min on 16 vCPUs (Intel Xeon).", "Together these used 82 vCPU-hours."]}}